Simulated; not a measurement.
{"formula": "V3AuN", "space_group": "Cmmm", "property": "orbital make-up of the electronic states", "method": {"name": "r²SCAN, with Löwdin's projections of the states", "program": "our DFT code", "known_error": "In our tests on 61 crystals, our DFT code and VASP agreed within 0.05 eV on a centre and 1 point on a share nine times in ten, but another choice of orbitals often changes a share by 10 to 60% of itself, and typically moves a centre by 0.1 eV, or by 0.3 for an early metal's d and 0.7 for a metal's p."}, "notes": ["Our DFT code projects the states on free atoms' orbitals, made orthogonal by Löwdin's method, and our own script averages over energy, so counts and shares are approximate.", "A shell's centre is the mean energy of the middle 80% of its filled states, over all its element's atoms, and its marks are the means around their 10% and 90% points. Its count includes its share of the bonds, so a formally empty shell has one too.", "What a shell has below the lowest energy that is counted, as in the 2s bands of N, O and F, is left out, so its count can be short.", "Energies are from the Fermi level, and states are counted down to −12 eV. A shell may have gaps between its marks, so its centre is a mean and needn't be a level. Weight in a distant band can pull a mark far out, and the centre too.", "Densities of states are of both spins, and are converged to about 5%, except beside narrow peaks and in dips. Those at the Fermi level are averaged over about 0.1 eV, so beside a steep edge they take in its tail.", "The rest of the states lies in shells that aren't named, such as most elements' outer s, or in no orbital, as between the atoms. Most metals' empty p shells aren't projected on, so their neighbours' counts and shares take in part of that weight.", "These states are calculated without spin–orbit coupling, which would split Au 5d.", "The remaining notes are on the crystal's structure and ground state.", "A non-collinear magnetic order, of which none was calculated, may be lower.", "r²SCAN can give a metal moments that are too large, or that the real one lacks, and can choose the wrong order."], "caution": "The crystal's structure or ground state is in some doubt; see the notes after the results.", "values": {"filled_shells": {"V 3d": {"electrons_per_atom": 3.8, "centre_eV": -2.11, "lower_mark_eV": -6.1, "upper_mark_eV": -0.4}, "Au 5d": {"electrons_per_atom": 9.5, "centre_eV": -5.38, "lower_mark_eV": -6.3, "upper_mark_eV": -3.9}, "N 2p": {"electrons_per_atom": 4.2, "centre_eV": -6.19, "lower_mark_eV": -7.5, "upper_mark_eV": -4.4}}, "states_at_the_fermi_level_per_eV_per_atom": 0.72, "mean_states_per_eV_per_atom_in_ranges_from_the_fermi_level": {"−1.5 to 0 eV": 0.85, "−0.3 to 0 eV": 0.62, "0 to 0.3 eV": 0.69, "0 to 1.5 eV": 0.94}, "shares_at_the_fermi_level_percent": {"V 3d": 86, "Au 5d": 4, "N 2p": 2, "the rest": 7}, "states_at_the_fermi_level_per_eV_per_atom_of_its_element": {"V 3d": 1.04, "Au 5d": 0.16, "N 2p": 0.086}}, "structure": {"cell": {"a": 5.582, "b": 11.411, "c": 3.987}, "sites": [["V", "4e", 0.25, 0.25, 0], ["V", "4g", 0.2415, 0, 0], ["V", "4j", 0, 0.1276, 0.5], ["Au", "4j", 0, 0.3738, 0.5], ["N", "4i", 0, 0.126, 0]], "relaxed_in": "r²SCAN", "starting_structure": "a calculated one from the Alexandria database"}, "ground_state": {"method": "r²SCAN", "program": "our DFT code", "energy_above_hull_meV_per_atom": 33, "magnetic_order": "antiferromagnetic"}, "notes_on_the_results": {"notes": ["Within 1.5 eV of the Fermi level the density of states, per eV and atom and averaged over about 0.1 eV, is highest (1.31) at +1.15 eV. Within 1.5 eV of the Fermi level it is lowest (0.49) at −0.45 eV.", "The remaining notes are on the crystal's structure and ground state.", "The crystal lies 33 meV per atom above another structure of this formula, one from our own calculations in space group Pm-3m."]}, "run_times": {"this_property": ["Our DFT code, r²SCAN single point with density of states (20 atoms, 8×8×8 k-mesh, 14×14×14 k-mesh for the density of states, spin-polarised): 14 min on 16 vCPUs (AMD EPYC)."]}}